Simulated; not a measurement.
{"property": "adsorption energy", "adsorbate": "W(NtBu)2(NMe2)2", "adsorbate_name": "bis(tert-butylimido)bis(dimethylamido)tungsten", "adsorbate_formula": "C12H30N4W", "surface": "bare α-Al₂O₃(0001)", "series": ["Adsorption of compounds of W on bare α-Al₂O₃(0001), changing the ligands", "Adsorption of W(NtBu)2(NMe2)2 on bare oxides, changing the oxide", "Adsorption of W(NtBu)2(NMe2)2 on α-Al₂O₃(0001), changing how the surface is ended"], "definition": "The energy of the slab with one adsorbate, less those of the relaxed clean slab and the free adsorbate, so that a negative one means binding. It has no zero-point, thermal or spin–orbit term.", "method": "Plane-wave PAW DFT, with a dipole correction and Gaussian smearing of 0.01 eV, extrapolated to none. r²SCAN+rVV10 relaxed the slabs at a cutoff of 570 eV with the Γ point. rev-vdW-DF2, RPBE-D3, HSE06-D3 and ωB97M-V are self-consistent single points on those structures, at 510 eV (570 for ωB97M-V). D3 is the dftd3 library's, with zero damping for RPBE and Becke–Johnson damping for HSE06. The free adsorbate is in a box, at Γ, relaxed from a conformer that the learned potential OrbMol chose. The DFT code's cutoffs are the middle of a smooth edge, and its single points have its search for lower electronic states. The slab's runs have no spin, and that with the adsorbate was tested for a magnetic state.", "slab": "The slab was cut from the bulk crystal, with 4 Al–O₃–Al layers, of which the lowest is held. Its back is bare and relaxed. Its cell has 56 Al and 84 O, and one adsorbate on one side, which is 0.73 per nm².", "search": "The learned potential PET-MAD with D3 and another learned potential proposed poses from 240 starts and 48 further moves. DFT took a few steps in 8 trials, and went on to relax 1. The search was for the whole molecule, and didn't look for its reactions, whose products may lie much lower. Starts were put in contact, so a barrier may lie between the gas and a structure here.", "known_errors": "Against 25 measured energies of small molecules on bare MgO, TiO₂ and ZnO, r²SCAN+rVV10 passed our check. It missed them by 0.12 eV on average (20% of their mean), always binding too strongly, and changes between like cases by 0.08 eV (23%). The other methods' errors in the energies were 9% in rev-vdW-DF2, 17% in RPBE-D3, 24% in HSE06-D3 and 19% in ωB97M-V. None of those adsorbates had W, so this case counts as unchecked. In 76 adsorptions of molecules on silicon and, less often, its oxide and nitride, mostly weak ones, the mean differences from our values corrected to CCSD(T) were 8% (0.05 eV) for r²SCAN+rVV10, 10% for rev-vdW-DF2, 12% for ωB97M-V, 15% for RPBE-D3 and 17% for HSE06-D3. In 70 random cases, two searches that were at least as thorough as this one differed by over 0.05 eV in five (by up to 1.2 eV, or about 50%), and in a sixth only one of them found a minimum with the molecule whole. So a lower structure is missed in a few per cent or more. In 25 cases, 1.3 to 2 times the area moved the energy by 0.02 eV on average (1%), and 0.19 at most. In 27 cases on nine crystalline faces, a slab half as thick again moved it by 0.01 eV on average (1%) and 0.08 at most, but on rutile TiO₂(110) the thickness moved it by up to 0.3 eV (12%).", "adsorption_energy_eV": {"r²SCAN+rVV10": -3.98, "rev-vdW-DF2": -3.45, "RPBE-D3": -3.41, "HSE06-D3": -4.11, "ωB97M-V": -4.1}, "agreement": "The 5 functionals agree on the sign. They span 0.70 eV, or 18% of r²SCAN+rVV10's value.", "log10_of_the_desorption_rate_per_s": {"about": "Only an estimate, which takes the binding energy for the barrier. Its prefactor of 1e16 per second is assumed, and could be off by two or three powers of ten. Each 0.1 eV of error in the energy is about another, and r²SCAN+rVV10 mostly binds too strongly, so the true rate is probably higher, and may lie outside the range. A reaction may come first.", "150 °C": {"r²SCAN+rVV10": -31, "range_over_the_functionals": [-33, -25]}, "300 °C": {"r²SCAN+rVV10": -19, "range_over_the_functionals": [-20, -14]}}, "in_r²SCAN+rVV10": {"geometry": {"about": "A bond here is a distance within 0.4 Å of the sum of two covalent radii, or 0.3 Å with H.", "binding": "3 of its N are each bonded to 1 Al of the surface; its W is bonded to 2 O of the surface.", "bonds_to_the_surface": {"adsorbate N (which had bonds to 2 C and 1 W) to surface Al (which had bonds to 3 O)": {"ang": [1.9, 1.92], "bond_index_ICOBI": [0.47, 0.45]}, "adsorbate N (which had bonds to 1 C and 1 W) to surface Al (which had bonds to 3 O)": {"ang": [1.99], "bond_index_ICOBI": [0.51]}, "adsorbate W (which had bonds to 4 N) to surface O (which had bonds to 3 Al)": {"ang": [2.4, 2.66], "bond_index_ICOBI": [0.28, 0.12]}}, "height_of_its_lowest_N_over_the_outermost_Al_and_O_ang": 2.15, "its_most_changed_bonds_free_and_adsorbed_ang": {"W–N": [[1.965, 2.202], [1.965, 2.179], [1.766, 1.879], [1.766, 1.747]], "C–N": [[1.436, 1.495], [1.45, 1.48], [1.437, 1.464], [1.451, 1.477]], "C–C": [[1.531, 1.517], [1.532, 1.545], [1.533, 1.545], [1.532, 1.537]]}, "largest_move_in_the_slab_but_for_H_ang": {"Al": 0.42}, "shortest_distance_to_its_periodic_images_ang": 4.64}, "parts_of_the_energy_eV": {"straining_the_slab": 1.6, "straining_the_adsorbate": 3.64, "between_its_periodic_images_without_the_slab": -0.01, "joining_the_two_in_those_shapes": -9.21}, "rVV10's_term_within_the_whole_eV": -1.2, "bader_charges_e": {"net_on_the_adsorbate's_atoms": -0.14, "at_its_closest_bonds_before_and_after": {"adsorbate N (which had bonds to 2 C and 1 W)": [-1.22, -1.33], "adsorbate N (which had bonds to 1 C and 1 W)": [-1.24, -1.35], "surface Al (which had bonds to 3 O)": [2.55, 2.56], "adsorbate W (which had bonds to 4 N)": [2.5, 2.55]}}, "dipole_of_the_free_adsorbate_debye": 0.48, "shift_of_the_vacuum_level_on_adsorption_eV": -1.36, "structure": {"about": "In Å, from the slab's nearest atom, with z along the outward normal.", "cell_ang": [[12.576, 0.0, 0.0], [-6.288, 10.891, 0.0], [0.0, 0.0, 31.0]], "adsorbate": ["W 1.70 -2.12 1.84", "C 5.03 -2.52 3.58", "C 4.47 -1.20 3.03", "C 5.61 -0.39 2.42", "C 3.86 -0.37 4.15", "N 3.48 -1.54 1.96", "H 5.48 -3.10 2.77", "H 4.25 -3.11 4.05", "H 5.81 -2.31 4.32", "H 5.25 0.51 1.92", "H 6.30 -0.09 3.21", "H 6.19 -0.97 1.70", "H 3.03 -0.90 4.60", "H 3.50 0.59 3.76", "H 4.61 -0.17 4.91", "C 0.71 -0.93 5.61", "C 0.87 -2.31 4.93", "C 1.92 -3.11 5.72", "C -0.50 -3.00 5.08", "N 1.30 -2.19 3.54", "H 1.60 -0.30 5.51", "H -0.14 -0.38 5.22", "H 0.54 -1.10 6.67", "H 2.09 -4.08 5.25", "H 2.87 -2.58 5.78", "H 1.55 -3.28 6.73", "H -1.21 -2.66 4.33", "H -0.90 -2.76 6.06", "H -0.43 -4.09 5.02", "C -1.03 -0.74 2.43", "N 0.28 -0.43 1.82", "C 0.87 0.76 2.46", "H -1.76 0.01 2.13", "H -1.39 -1.70 2.06", "H -0.96 -0.77 3.52", "H 0.15 1.59 2.42", "H 1.75 1.08 1.90", "H 1.14 0.57 3.50", "C 2.82 -4.96 2.22", "N 1.55 -4.29 1.85", "C 0.48 -4.87 2.68", "H 3.64 -4.55 1.65", "H 2.74 -6.03 1.99", "H 3.01 -4.83 3.29", "H -0.47 -4.35 2.51", "H 0.74 -4.82 3.73", "H 0.33 -5.92 2.40"], "nearest_atoms_of_the_slab": ["Al 0.00 0.00 0.00", "Al 0.95 -4.63 0.06", "Al 4.34 -1.52 0.17", "O 5.91 -2.09 -0.35", "O 0.58 -2.90 -0.14", "O 5.04 -4.54 -0.37", "O 2.28 2.05 -0.37", "O 2.42 -5.23 -0.53", "O 1.58 -0.61 -0.41", "O 4.19 0.09 -0.42", "O -1.31 -1.01 -0.45", "O 3.08 -2.62 -0.38", "O 6.75 0.52 -0.37", "O -0.28 1.64 -0.39", "O -0.37 -5.65 -0.36", "O -2.94 0.99 -0.37", "Al 3.55 -4.11 -1.29", "O 4.06 -7.27 -0.39", "Al 7.09 -1.02 -1.20", "O 5.15 2.56 -0.37", "O 1.50 -7.63 -0.37", "Al 5.37 -6.20 -0.41", "O -2.04 -3.64 -0.34", "O 8.65 -1.41 -0.37", "Al 2.69 0.54 -1.27", "Al -0.90 -2.54 -1.21", "Al 5.36 1.05 -1.51", "Al 1.80 -2.02 -1.64"]}}, "orbital_levels_from_the_vacuum_eV": {"about": "A thin slab's edges differ from a thick crystal's, and may be those of either face. An empty level within 1.2 eV of the vacuum is left out.", "r²SCAN+rVV10": {"clean_slab_over_the_whole_zone": {"highest_filled": -6.63, "lowest_empty": -1.29}, "free_adsorbate": {"highest_filled": -4.67}, "with_the_adsorbate_on_the_mesh": {"highest_filled": -5.12, "lowest_empty": -1.69, "shares_of_those_on_the_adsorbate": [0.29, 0.94]}}, "HSE06": {"clean_slab_over_the_whole_zone": {"highest_filled": -7.37}, "free_adsorbate": {"highest_filled": -5.24}, "with_the_adsorbate_on_the_mesh": {"highest_filled": -5.78, "lowest_empty": -1.31, "shares_of_those_on_the_adsorbate": [0.61, 0.94]}}}, "runs_below": "They are those on the slab with its adsorbate, and any that ran out of memory. The references' had like inputs, and are left out with their warnings. The first steps were stopped after six on purpose, which the DFT code can call a failure.", "run_times": ["relaxations with a learned potential, and not DFT (187 atoms): 73 s on one shared H100.", "search for poses with the learned potential PET-MAD-S 1.6.0 and D3 (187 atoms): 3,340 s on 16 vCPUs (AMD EPYC).", "r²SCAN+rVV10 first steps from several poses in the DFT code, 2 runs (187 atoms): 280 to 356 s each on 8 vCPUs (AMD EPYC).", "r²SCAN+rVV10 relaxation (187 atoms): 472 s on 8 vCPUs (AMD EPYC).", "run in the DFT code that needed more memory: 285 s on 8 vCPUs (Intel Xeon).", "r²SCAN+rVV10 single point (187 atoms): 190 s on 16 vCPUs (AMD EPYC).", "rev-vdW-DF2 and RPBE single points (187 atoms): 47 s on 8 vCPUs (AMD EPYC).", "HSE06 single point (187 atoms): 14 s on one H200.", "ωB97M-V single point (187 atoms): 25 s on one H200."]}